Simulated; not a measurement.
{"step": "Si3H8* → SiH3SiH2* + SiH3*", "covered_by": "Si*, 21 in the cell, or 13.7 a nm²", "face": "NbSi₂(10-12)", "about": "Part of a network of reactions for the thermal atomic layer deposition of NbSi2 on itself. The slab was cut from the crystal at rev-vdW-DF2's lattice (a = 4.810, c = 6.607 Å), and is 7.6 Å thick, with its lowest 52% of atoms held and Si outermost. In rev-vdW-DF2 it had the lowest surface energy, by only 1 to 3%, of 24 endings of 6 low-index faces that aren't polar, each in its smallest cell, at chemical potentials midway between those of the film's equilibria with its two neighbouring solids. In rev-vdW-DF2's tests of this slab with Cl, CO and an adatom, a finer k-mesh than the energies' moved an energy of adsorption by up to 0.006 eV (0.5%), a wider cell (where the site was the same) by 0.01 eV (1.0%), and more held layers by 0.03 eV (2.5%), where the percentages are of those energies' mean size.", "method": "Plane-wave PAW DFT in our DFT code. rev-vdW-DF2 made the structures and vibrations, from starts that learned potentials proposed, and r²SCAN+rVV10, optB88-vdW and RPBE are single points on those structures. optB88-vdW is close kin to rev-vdW-DF2, so their agreement shows little. RPBE has no dispersion, so it binds large fragments too weakly, to the slab and to each other. A star marks what is adsorbed. Energies are electronic, with no zero-point energy unless they say so. PET-MAD ran with D3 dispersion. The slab is Nb27Si60, with its lowest 45 atoms held, in a cell of 1.53 nm² by 27.5 Å, with a dipole correction. Its k-mesh is 2×2 shifted for structures and 3×3 shifted for energies, which are extrapolated from a Gaussian smearing of 0.2 eV. Each energy had a search for lower electronic states. rev-vdW-DF2's also tested for a magnet, and the other methods have spin only where it found one. In a bond or a structure the slab's atoms are marked (s) and the layer's (l), and z is from the slab's highest atom under the layer alone. Atoms count as bonded within 1.22 times the sum of their covalent radii plus 0.1 Å, and hollows of different stacking aren't told apart. Wavenumbers are with the slab held still, so by the reduced mass the stretch of a bond to one of its atoms is too low, by up to about half where that atom is much the lighter. The layer is held still too, so the stretch of a heavy atom's bond to one of its light atoms can be several times too low. The layer serves as the surface. Its atoms stay near their places in the lowest arrangement found in which all touch the slab, and none of the slab's moves by over about 1.8 Å. Each energy is taken against that layer alone. Whatever the equation names is added to the whole layer. Whether such a layer would form, or last at a process's temperature, isn't tested here. Each reactant and product is at its lowest found, in a cell of its own with the whole layer. But Si3H8* was sought by landing the free molecule, so a lower form may lie behind a barrier. A path may pass through such a form, and the values still count from the given one.", "the_layer_alone_in_rev-vdW-DF2": {"copies_by_their_bonds": {"Si to 1 Nb and 1 Si": 9, "Si to 1 Si": 4, "Si to 2 Nb and 2 Si": 2, "Si to 1 Nb and 3 Si": 2, "Si to 1 Nb and 2 Si": 2, "Si to 2 Nb and 1 Si": 1, "Si to 2 Si": 1}, "contacts_of_bonding_length_between_copies": {"Si–Si": 29}}, "search": "The learned potential PET-MAD began 18 scans and 40 guesses with the bonds half made, and refined the lowest. DFT tried 2 of its lowest paths, and a lower one may exist. Moves between sites are taken to be faster than the step.", "known_errors": ["Against 15 barriers of small molecules on Ru, Rh, Ir and NiAl, derived from measurements (three are those of functionals that match molecular beams, one of them RPBE), the mean absolute error was 0.41 eV (46% of the mean size) in rev-vdW-DF2, 0.50 (55%) in r²SCAN+rVV10, 0.35 (39%) in optB88-vdW and 0.16 (18%) in RPBE. On average rev-vdW-DF2 put the 7 from the gas 0.56 eV (77%) too low, the 5 splittings on the surface 0.29 eV (31%) too low and the 3 recombinations 0.28 eV (22%) too high. In rev-vdW-DF2, 29 differences between them of over 0.2 eV (0.87 on average) were 58% off, and 86% had the right sign. So rev-vdW-DF2 missed our pass mark (0.2 eV and 25%, with differences under 50% off and 85% right in sign). RPBE met it. Trends between faces are barely tested. No measured case had a halogen, a precursor or a large ligand, or was on Mo or a silicide.", "That check is of clean faces. Among spectators only two values were checked, water's binding among O on Ru and CO's barrier to burning among O on Rh (with 0.44 of a layer, against the measured 0.5), and the mean absolute error was 0.18 eV (20% of the mean size) in rev-vdW-DF2, 0.33 (37%) in r²SCAN+rVV10, 0.18 (21%) in optB88-vdW and 0.27 (30%) in RPBE. These are too few for a pass.", "A lower arrangement may exist. A fragment that is no step's reactant has seldom had such a start.", "Of 161 random states and tops on covered faces, a search twice as long from another seed found one lower by over 0.1 eV for 29 (18%), by 1.12 eV at most, and only a higher one for 25. It found one for 1 of the 2 that had none.", "In 14 random cases with no spin in the narrower cells, VASP's r²SCAN+rVV10 gave the saddles' heights over their two ends within 0.008 eV of this program's on average (1.0% of their mean size), and 0.04 eV at worst."], "outcome": "The top is a saddle that was converged on DFT's forces, with a negative curvature along its mode. DFT relaxations from its two sides gave the structures before and after it. Those could stop at 0.05 eV/Å, so either may be a shelf and no true minimum.", "top_above_the_reactants_eV": {"covered": {"rev-vdW-DF2": 0.86, "r²SCAN+rVV10": 0.83, "optB88-vdW": 0.94, "RPBE": 1.1, "range": "0.27 eV, 29% of their mean size (0.11 eV without RPBE)"}, "clean": {"rev-vdW-DF2": 0.0, "r²SCAN+rVV10": 0.0, "optB88-vdW": 0.0, "RPBE": 0.0}}, "top_above_the_free_molecule_eV": {"covered": {"rev-vdW-DF2": 0.26, "r²SCAN+rVV10": 0.28, "optB88-vdW": 0.23, "RPBE": 1.45, "range": "1.22 eV, 220% of their mean size (0.05 eV without RPBE)", "signs": "agree"}, "clean": {"rev-vdW-DF2": -1.53, "r²SCAN+rVV10": -1.59, "optB88-vdW": -1.12, "RPBE": -0.15}}, "top_above_the_products_eV": {"covered": {"rev-vdW-DF2": 1.9, "r²SCAN+rVV10": 2.09, "optB88-vdW": 2.06, "RPBE": 2.22, "range": "0.32 eV, 15% of their mean size (0.19 eV without RPBE)"}, "clean": {"rev-vdW-DF2": 0.98, "r²SCAN+rVV10": 1.1, "optB88-vdW": 0.96, "RPBE": 0.94}}, "reaction_energy_eV": {"covered": {"rev-vdW-DF2": -1.04, "r²SCAN+rVV10": -1.26, "optB88-vdW": -1.11, "RPBE": -1.12, "range": "0.22 eV, 19% of their mean size (0.22 eV without RPBE)", "signs": "agree"}, "clean": {"rev-vdW-DF2": -0.98, "r²SCAN+rVV10": -1.1, "optB88-vdW": -0.96, "RPBE": -0.93}}, "rise_of_the_top_from_the_clean_face_eV": {"rev-vdW-DF2": 1.79, "r²SCAN+rVV10": 1.87, "optB88-vdW": 1.35, "RPBE": 1.6, "range": "0.52 eV, 31% of their mean size (0.52 eV without RPBE)", "signs": "agree"}, "rates": {"about": "By transition-state theory, at kT/h over the highest in free energy of the top and the two sides, with no tunnelling, diffusion or count of equivalent paths. Where two fragments meet, a constant is per site, and is to be multiplied by both coverages. The adsorbate's atoms vibrate harmonically on a rigid slab, with imaginary modes and those under 50 cm⁻¹ raised to that, which understates the entropy of what is loosely bound. They leave out the layer's own vibrations and the entropy of its arrangements.", "°C": [200, 300, 400], "forward": {"rev-vdW-DF2_zero_point_change_to_the_top_eV": -0.04, "rev-vdW-DF2_prefactor_over_the_top_at_300_°C_per_s": "6.7e+11", "log10_rate_constant_per_s": {"rev-vdW-DF2": [3.1, 4.6, 5.7], "r²SCAN+rVV10": [3.4, 4.9, 6.0], "optB88-vdW": [2.2, 3.9, 5.1], "RPBE": [0.6, 2.5, 3.9], "range": [2.8, 2.4, 2.1], "range_without_RPBE": [1.2, 1.0, 0.9]}}, "backward": {"rev-vdW-DF2_zero_point_change_to_the_top_eV": -0.04, "rev-vdW-DF2_prefactor_over_the_top_at_300_°C_per_s": "1.4e+12", "log10_rate_constant_per_s": {"rev-vdW-DF2": [-7.7, -4.3, -1.8], "r²SCAN+rVV10": [-9.7, -5.9, -3.2], "optB88-vdW": [-9.4, -5.6, -2.9], "RPBE": [-11.1, -7.0, -4.1], "range": [3.4, 2.7, 2.3], "range_without_RPBE": [2.0, 1.6, 1.4]}}, "from_the_gas": {"about": "Of an ideal gas that is trapped at every collision, and then either leaves or takes this step, on 15 sites a nm².", "collisions_per_site_and_s_at_10_Pa": [8400.0, 7600.0, 7000.0], "log10_chance_per_collision": {"rev-vdW-DF2": [-7.4, -6.8, -6.3], "r²SCAN+rVV10": [-7.6, -6.9, -6.4], "optB88-vdW": [-7.1, -6.5, -6.1], "RPBE": [-20.1, -17.2, -15.2], "range": [13.0, 10.7, 9.1], "range_without_RPBE": [0.5, 0.4, 0.3]}}}, "in_rev-vdW-DF2": {"apart": {"Si3H8*": "no bond to the slab", "SiH3SiH2*": "Si to 1 Si", "SiH3*": "Si to 1 Si"}, "along_the_path": {"before": {"eV_against_the_top_on_the_structures_mesh": -0.82, "parting_Si1–Si5_Å": 2.35, "bonded": "no bond to the slab"}, "top": {"eV_against_the_top_on_the_structures_mesh": 0.0, "parting_Si1–Si5_Å": 2.65, "bonded": "Si to 1 Si (×2)"}, "after": {"eV_against_the_top_on_the_structures_mesh": -1.35, "parting_Si1–Si5_Å": 4.22, "bonded": "Si to 1 Si (×2)"}}, "at_the_top": {"bonds_to_the_slab_Å": {"Si1–Si(l)": [2.64], "Si5–Si(l)": [2.75]}, "own_bonds_Å": {"Si1–H2": 1.51, "Si1–H3": 1.5, "Si1–H4": 1.51, "Si1–Si5": 2.65, "Si5–H6": 1.49, "Si5–H7": 1.5, "Si5–Si8": 2.35, "Si8–H9": 1.5, "Si8–H10": 1.49, "Si8–H11": 1.49}, "bader_charge_e": 0.04, "bader_charges_e": {"Si1": 1.76, "Si5": 1.24, "Si8": 2.1}, "work_function_eV": {"the_layer_alone": 4.68, "with_it": 4.49}, "wavenumbers_cm-1": "268i 42 61 71 93 104 119 133 187 190 359 371 405 421 506 550 581 716 722 813 836 862 895 911 922 2042 2063 2066 2103 2125 2137 2160 2164", "structure_Å": "Si1 0.00 0.00 4.07; H2 0.52 -0.50 5.39; H3 -0.28 1.47 4.15; H4 -1.36 -0.65 3.99; Si5 2.50 0.25 3.22; H6 2.03 0.63 1.86; H7 2.90 -1.17 3.50; Si8 3.01 2.03 4.67; H9 2.52 3.25 3.97; H10 2.30 1.85 5.97; H11 4.48 2.13 4.91; Si(l) 0.03 -0.91 1.59; Si(l) 4.81 0.59 1.76"}}, "notes": ["Si3H8* is bound differently on the clean face (Si to 2 Nb and 1 Si (×2); H to 1 Nb (×4); Si to 1 Si), so the two faces' values are of unlike states.", "Si3H8* is taken as it lands from the gas, with no full bond from its Si to the slab. A form with one may be much lower, and may be the one in which it lands on another face.", "The clean face's top is no saddle.", "In RPBE the reactant lies above the free molecule at this structure, so barriers and rates from that state mean little there."], "doubts": ["Some of these results are doubtful; see the notes after them."], "notes_on_the_results": {"doubts": ["In rev-vdW-DF2 2 of 5 starts of Si3H8* on the clean face didn't stay as they were. The lowest of those became SiH3SiH2* + SiH2* + H*, 0.49 eV below the given state, which may be short-lived.", "On PET-MAD 33 of 112 starts of Si3H8* on the clean face broke up, so it may split as it lands. Its state is only the lowest that stayed whole.", "In rev-vdW-DF2 1 of 6 starts of SiH3SiH2* on the clean face didn't stay as they were. The lowest of those became SiH2SiH2* + H*, 0.20 eV above the given state, which may be short-lived."]}, "run_times": ["a search for a fragment's layers with the learned potential PET-MAD (120 atoms): 4,608 s on 16 vCPUs (AMD EPYC).", "anneals by molecular dynamics, and relaxations with a learned potential, and not DFT (108 atoms): 109 s on one shared H100.", "relaxations with a learned potential, and not DFT (108 atoms): 1 s on one shared H100.", "rev-vdW-DF2 relaxation of a slab in our DFT code, 5 runs (108 atoms): 69 to 113 s each on 16 vCPUs (AMD EPYC).", "rev-vdW-DF2 single point on a slab in our DFT code, with a search for lower electronic states, 4 runs (108 to 119 atoms): 25 to 741 s each on 16 vCPUs (AMD EPYC, Intel Xeon).", "a search for a fragment's poses with the learned potential PET-MAD (119 atoms): 1,055 s on 16 vCPUs (Intel Xeon).", "a search for a step's saddles with the learned potential PET-MAD (119 atoms): 2,957 s on 16 vCPUs (Intel Xeon).", "rev-vdW-DF2 search for a saddle and its ends in our DFT code, with the learned potential PET-MAD choosing the steps (119 atoms): 1,680 s on 16 vCPUs (Intel Xeon).", "r²SCAN+rVV10 single point on a slab in our DFT code, with a search for lower electronic states, 2 runs (108 to 119 atoms): 178 to 526 s each on 16 vCPUs (AMD EPYC, Intel Xeon).", "optB88-vdW single point on a slab in our DFT code, with a search for lower electronic states, 2 runs (108 to 119 atoms): 99 to 140 s each on 16 vCPUs (Intel Xeon).", "RPBE single point on a slab in our DFT code, with a search for lower electronic states, 2 runs (108 to 119 atoms): 91 to 109 s each on 16 vCPUs (Intel Xeon).", "rev-vdW-DF2 force constants of an adsorbate by finite differences in our DFT code, 2 runs (119 atoms): 408 to 639 s each on 16 vCPUs (AMD EPYC)."]}